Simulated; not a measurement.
{"formula": "ZrVGe", "space_group": "I4/mmm", "property": "vacancy", "of": {"defect": "Zr vacancy", "ends_as": "V on Zr's site beside a vacancy of V", "charge": 0}, "method": {"name": "r²SCAN supercell, relaxed in a fixed cell", "program": "dft", "known_error": "In 25 pure metals the vacancy's energy was 0.3 eV from the measured one on average and up to 1.1 eV off; no alloy or metallic compound was checked, and of magnetic compounds only two oxides, whose O vacancies were 0.3 and 0.9 eV too high."}, "notes": ["Those differ slightly, which adds to the error of any difference between the runs, and can by itself fail a check.", "It is in an antiferromagnetic supercell of 96 atoms that repeats every 10.6 Å.", "In the compound the chemical potential of Zr is at most its element's, and wherever it is lower, the vacancy costs less by as much."], "caution": "The crystal's structure or ground state is in some doubt; see the notes after the results.", "structure": {"cell": {"a": 3.759, "c": 14.547}, "sites": [["Zr", "4e", 0, 0, 0.1763], ["V", "4c", 0, 0.5, 0], ["Ge", "4e", 0, 0, 0.3721]], "relaxed_in": "r²SCAN", "starting_structure": "a calculated one from the Materials Project"}, "values": {"formation_energy_with_its_atom_put_in_its_element_eV": 4.02, "the_same_with_no_atom_moved_eV": 4.71, "element_as": "ω-Zr (space group P6/mmm, lower in r²SCAN than its usual form)", "change_of_net_moment_muB": null}, "ground_state": {"method": "r²SCAN", "program": "dft", "energy_above_hull_meV_per_atom": 0, "magnetic_order": "antiferromagnetic"}, "notes_on_the_results": {"notes": ["Relaxing moves the nearest atoms: 5 Ge by 0.07 Å inwards; 4 V by between 3.14 Å inwards and 0.02 Å outwards. One V atom moves into the empty site and leaves its own, so the defect is an antisite beside a vacancy of V. The distances that shorten by 0.4 Å or more, to under 3.6 Å, are 2 Ge–V from 4.60 to 2.66 Å, 1 Ge–V from 5.73 to 2.81 Å, 1 V–V from 3.76 to 3.16 Å, 2 V–Zr from 6.31 to 3.41 Å and 2 V–Zr from 5.07 to 3.43 Å.", "It has a net moment of 1.82 μB. A state with another net moment lies within 0.03 eV of this one, so its moment is unsure.", "A learned potential (PET-OMat) gave DFT its first guess, and found no other low minimum by pushing the atoms around this vacancy. The potential also relaxed nearby atoms of other elements into the empty site. Only its lowest result was a further starting structure for DFT, with one V moved in from 3.2 Å away. That led to the lowest form. A form with the site still empty could persist behind a barrier, which wasn't calculated. Such a search can miss a still lower form. Also relaxed: the same site from its first guess, 0.60 eV higher (its largest move is Ge's 0.07 Å).", "The remaining notes are on the crystal's structure and ground state.", "Only some starts reach its moments, and DFT often gives such a metal moments that the real one lacks, so this one's may not be real."]}, "run_times": {"this_property": ["The learned potential PET-OMat, relaxations of a supercell with a vacancy (95 atoms, 1 defect position): 30 s on 16 vCPUs (Intel Xeon).", "r²SCAN relaxation in a fixed cell (95 atoms, 18 k-points, spin-polarised, 4 steps): 4.0 min on 16 vCPUs (AMD EPYC).", "r²SCAN single point, 3 runs (spin-polarised): from 26 s (12 atoms, 768 k-points) to 12 min (95 atoms, 96 k-points) on 16 vCPUs (AMD EPYC), summing to 17 min.", "r²SCAN single point (12 atoms, 144 k-points, spin-polarised): 30 s on 4 vCPUs (AMD EPYC).", "r²SCAN relaxation in a fixed cell, 3 runs (18 k-points, spin-polarised, 4 steps): from 5.8 min (95 atoms) to 8.3 min (96 atoms) on 16 vCPUs (Intel Xeon), summing to 21 min.", "r²SCAN single point, 2 runs (95 atoms, 18 k-points, spin-polarised): 5.1 to 9.5 min each on 16 vCPUs (Intel Xeon).", "r²SCAN single point (95 atoms, 96 k-points, spin-polarised): 3.7 h on 32 vCPUs (Intel Xeon).", "Together these used 134 vCPU-hours.", "Its runs, timed or not, include those on the perfect crystal, but not any shared ones behind its element's energy.", "Besides those, the learned potential PET-OMat, relaxations with an atom of another element moved into the empty site: 14 min on 16 vCPUs (AMD EPYC), for 64 vacancies at once."]}}